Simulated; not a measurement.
{"series": "XPS lines: A vacancy of O at the interface, for amorphous HfO₂ between electrodes, by the electrode", "what_changes": "the electrode. The atom with the hole differs too, as each member says", "about": "These values are gathered from the members' own records, and the series may have further members that aren't given here. A pair of members is compared in the methods that have both. The methods disagree on it if two put it in opposite orders, each by more than any stated margin, and it's otherwise too close to tell if one is within that margin. Signs are counted likewise. A percentage is null where the mean size is within the margin. Agreement between methods doesn't show that they're right.", "quantities": [{"quantity": "the change that the defect makes in an atom's Hf 4f binding energy, in eV", "methods_and_checks": ["XPS binding energies by ΔSCF in VASP 6.6.1, with plane waves to 420 eV and PAW potentials, in the meta-GGA r²SCAN, the meta-GGA LAK and the GGA PBEsol, each self-consistent. A binding energy is the total energy with one core electron taken from one atom, less the ground state's, with the atoms held. The valence electrons relax about the hole. The hole is spherical and has no spin, and the other core electrons are frozen, so there are no multiplets, spin–orbit splittings, satellites or widths. The structures were relaxed beforehand in our DFT code's r²SCAN. The runs have the one k-point (¼, ¼, 0), 0.2 eV of Gaussian smearing and no spin. The electron goes to the Fermi level, so the cell stays neutral. The hole's periodic images are removed by this study's own model of a Gaussian charge between grounded plates, with the oxide's calculated optical permittivity. The metal's electrons screen the hole, partly on its own atom, whose gain is counted in the bands within about 1 eV of the Fermi level. Holes are made only in the metal and within about 5.5 Å of it, since in so small a cell a further one and its images can pull the oxide's conduction band down to the Fermi level. The defect has the lowest form that a search found near its site, from starts that were built by rule or proposed by learned potentials. It's named as it was built, and its bonds show what it became. Only a few of the added and near atoms have a hole. Most near ones were picked for a bond to an added atom or for the largest change of their potential in our DFT code, so they aren't typical. The Fermi level sets its charge. Its own images are removed by that model too, with the static permittivity and a charge that is fitted to the far atoms' levels. Each binding energy is calculated as a difference from the same line in a gas. A shift uses no measured value. Against measurements, this study's HSE06 values (r²SCAN's at metals) were off on average by 0.32 eV (28.4%) in 55 shifts of atoms at interfaces or defects (with the right sign in 50 of the 51 of 0.3 eV or more), 0.33 eV (12.1%) in 16 shifts between layers (with the right sign in 16 of the 16 of 0.3 eV or more) and 0.42 eV (42% of a typical shift of 1 eV) in 38 lines counted from another element's or from a metal's Fermi level. Our marks are 25% with nine right signs in ten for each of the first two groups, and 0.5 eV for the third. By those, the first misses. Without GeO₂'s values, whose miss led us to change Ge's PAW file, the first group was 0.29 eV (26.6%) off, and the first misses. 49 more measured values have no calculated one. A measured peak's assignment to a bonding is itself often inferred, and some were measured on another shell, as Ga's and Ge's 3d. As a test of the frozen core, HSE06's shifts between gas molecules were set against all-electron ΔSCF in PySCF: Hf 4f was, on average over 3 shifts, 0.29 eV (21%) too large. Each value is one atom's, in one small model, and atoms of one bonding differ by a few tenths of an eV in a glass. The core is frozen but for the hole."], "members": [{"member": "Ru(0001): a vacancy of O (built at O120), 2.2 Å into the amorphous HfO₂ from the electrode's outer plane at interface 1: Hf182, 2.0 Å from the defect's centre, with bonds to five O and two Ru", "note": "With the defect, 8 bonds beyond the defect's own atoms have formed or broken, so the changes include a rearrangement of the stack. In r²SCAN, LAK and PBEsol the hole on Hf182 with the defect takes much of an electron from the metal, so its line is a well-screened state's, up to about 1 eV under the poorly screened one.", "r²SCAN": 0.01, "LAK": -0.03, "PBEsol": 0.07}, {"member": "TaN(001) with 4.8 more O per nm²: a vacancy of O (built at O263), 2.0 Å into the amorphous HfO₂ from the electrode's outer plane at interface 1: Hf189, 2.4 Å from the defect's centre, with bonds to seven O", "note": "With the defect, N114 lies 2.1 Å from its own site in the clean stack; 6 bonds beyond the defect's own atoms have formed or broken, so the changes include a rearrangement of the stack. In r²SCAN, LAK and PBEsol the hole on Hf189 with the defect takes much of an electron from the metal, so its line is a well-screened state's, up to about 1 eV under the poorly screened one. In r²SCAN and LAK the hole on Hf189 in the clean stack takes much of an electron from the metal, so its line is a well-screened state's, up to about 1 eV under the poorly screened one.", "r²SCAN": 0.1, "LAK": 0.07, "PBEsol": 0.12}, {"member": "TaN(001) with 4.8 more O per nm²: a vacancy of O (built at O308), 2.0 Å into the amorphous HfO₂ from the electrode's outer plane at interface 2: Hf208, 2.2 Å from the defect's centre, with bonds to six O and one N", "note": "With the defect, N7 lies 2.7 Å from its own site in the clean stack; N7 has moved onto the site of O308; 4 bonds beyond the defect's own atoms have formed or broken, so the changes include a rearrangement of the stack. In r²SCAN, LAK and PBEsol the hole on Hf208 with the defect takes much of an electron from the metal, so its line is a well-screened state's, up to about 1 eV under the poorly screened one. In r²SCAN, LAK and PBEsol the hole on Hf208 in the clean stack takes much of an electron from the metal, so its line is a well-screened state's, up to about 1 eV under the poorly screened one.", "r²SCAN": -0.4, "LAK": -0.39, "PBEsol": -0.4}, {"member": "TiN(001) with 5.2 more O per nm²: a vacancy of O (built at O248), 2.1 Å into the amorphous HfO₂ from the electrode's outer plane at interface 2: Hf146, 2.1 Å from the defect's centre, with bonds to six O and one N", "note": "With the defect, O271 lies 1.9 Å from its own site in the clean stack; O271 has moved onto the site of O248; 5 bonds beyond the defect's own atoms have formed or broken, so the changes include a rearrangement of the stack.", "r²SCAN": -0.23, "LAK": -0.24, "PBEsol": -0.23}, {"member": "TiN(001) with 5.2 more O per nm²: a vacancy of O (built at O287), 2.1 Å into the amorphous HfO₂ from the electrode's outer plane at interface 1: Hf199, 2.5 Å from the defect's centre, with bonds to seven O", "note": "In r²SCAN and LAK the hole on Hf199 with the defect takes much of an electron from the metal, so its line is a well-screened state's, up to about 1 eV under the poorly screened one.", "r²SCAN": -0.1, "LAK": -0.11, "PBEsol": -0.09}, {"member": "TiN(001): a vacancy of O (built at O150), 2.0 Å into the amorphous HfO₂ from the electrode's outer plane at interface 1: Hf281, 1.8 Å from the defect's centre, with bonds to five O and one N", "note": "In PBEsol the hole on Hf281 with the defect takes much of an electron from the metal, so its line is a well-screened state's, up to about 1 eV under the poorly screened one. In r²SCAN and LAK the hole on Hf281 in the clean stack takes much of an electron from the metal, so its line is a well-screened state's, up to about 1 eV under the poorly screened one.", "r²SCAN": -0.86, "LAK": -0.9, "PBEsol": -0.69}, {"member": "Ti₃AlC(001): a vacancy of O (built at O237), 1.8 Å into the amorphous HfO₂ from the electrode's outer plane at interface 1: Hf154, 2.2 Å from the defect's centre, with bonds to five O", "note": "In r²SCAN, LAK and PBEsol the hole on Hf154 with the defect takes much of an electron from the metal, so its line is a well-screened state's, up to about 1 eV under the poorly screened one. In r²SCAN, LAK and PBEsol the hole on Hf154 in the clean stack takes much of an electron from the metal, so its line is a well-screened state's, up to about 1 eV under the poorly screened one.", "r²SCAN": -0.33, "LAK": -0.32, "PBEsol": -0.26}], "agreement": {"margin": 0.1, "all methods": {"on_each_member's_sign": {"agree": 4, "disagree": 0, "too_close_to_tell": 3}, "on_each_pair's_order": {"agree": 17, "disagree": 0, "too_close_to_tell": 4}}, "LAK against r²SCAN": {"on_each_member's_sign": {"agree": 4, "disagree": 0, "too_close_to_tell": 3}, "on_each_pair's_order": {"agree": 17, "disagree": 0, "too_close_to_tell": 4}, "mean_difference": -0.0157, "mean_absolute_difference_as_percent_of_the_mean_size": 7.4, "mean_absolute_difference_in_changes_between_members_as_percent_of_their_mean_size": 6.9}, "PBEsol against r²SCAN": {"on_each_member's_sign": {"agree": 4, "disagree": 0, "too_close_to_tell": 3}, "on_each_pair's_order": {"agree": 18, "disagree": 0, "too_close_to_tell": 3}, "mean_difference": 0.0471, "mean_absolute_difference_as_percent_of_the_mean_size": 16.3, "mean_absolute_difference_in_changes_between_members_as_percent_of_their_mean_size": 17.8}}}, {"quantity": "the change that the defect makes in an atom's O 1s binding energy, in eV", "methods_and_checks": ["XPS binding energies by ΔSCF in VASP 6.6.1, with plane waves to 420 eV and PAW potentials, in the meta-GGA r²SCAN, the meta-GGA LAK and the GGA PBEsol, each self-consistent. A binding energy is the total energy with one core electron taken from one atom, less the ground state's, with the atoms held. The valence electrons relax about the hole. The hole is spherical and has no spin, and the other core electrons are frozen, so there are no multiplets, spin–orbit splittings, satellites or widths. The structures were relaxed beforehand in our DFT code's r²SCAN. The runs have the one k-point (¼, ¼, 0), 0.2 eV of Gaussian smearing and no spin. The electron goes to the Fermi level, so the cell stays neutral. The hole's periodic images are removed by this study's own model of a Gaussian charge between grounded plates, with the oxide's calculated optical permittivity. The metal's electrons screen the hole, partly on its own atom, whose gain is counted in the bands within about 1 eV of the Fermi level. Holes are made only in the metal and within about 5.5 Å of it, since in so small a cell a further one and its images can pull the oxide's conduction band down to the Fermi level. The defect has the lowest form that a search found near its site, from starts that were built by rule or proposed by learned potentials. It's named as it was built, and its bonds show what it became. Only a few of the added and near atoms have a hole. Most near ones were picked for a bond to an added atom or for the largest change of their potential in our DFT code, so they aren't typical. The Fermi level sets its charge. Its own images are removed by that model too, with the static permittivity and a charge that is fitted to the far atoms' levels. Each binding energy is calculated as a difference from the same line in a gas, and put on an absolute scale by the measured O 1s at 539.9 eV in H₂O (as given in Huang, J. Chem. Theory Comput., 20, 7990, 2024). A shift uses no measured value. Against measurements, this study's HSE06 values (r²SCAN's at metals) were off on average by 0.32 eV (28.4%) in 55 shifts of atoms at interfaces or defects (with the right sign in 50 of the 51 of 0.3 eV or more), 0.33 eV (12.1%) in 16 shifts between layers (with the right sign in 16 of the 16 of 0.3 eV or more) and 0.42 eV (42% of a typical shift of 1 eV) in 38 lines counted from another element's or from a metal's Fermi level. Our marks are 25% with nine right signs in ten for each of the first two groups, and 0.5 eV for the third. By those, the first misses. Without GeO₂'s values, whose miss led us to change Ge's PAW file, the first group was 0.29 eV (26.6%) off, and the first misses. 49 more measured values have no calculated one. A measured peak's assignment to a bonding is itself often inferred, and some were measured on another shell, as Ga's and Ge's 3d. Of the shifts in the first two groups, O's 12 were 0.50 eV (32.1%) off. As a test of the frozen core, HSE06's shifts between gas molecules were set against all-electron ΔSCF in PySCF: O 1s was, on average over 15 shifts, 0.02 eV (1%) off. Each value is one atom's, in one small model, and atoms of one bonding differ by a few tenths of an eV in a glass. The core is frozen but for the hole."], "members": [{"member": "Ru(0001): a vacancy of O (built at O120), 2.2 Å into the amorphous HfO₂ from the electrode's outer plane at interface 1: O111, 1.6 Å from the defect's centre, with bonds to three Hf", "note": "With the defect, 8 bonds beyond the defect's own atoms have formed or broken, so the changes include a rearrangement of the stack.", "r²SCAN": -0.31, "LAK": -0.3, "PBEsol": -0.3}, {"member": "Ru(0001): a vacancy of O (built at O120), 2.2 Å into the amorphous HfO₂ from the electrode's outer plane at interface 1: O165, 2.1 Å from the defect's centre, with bonds to four Hf", "note": "With the defect, 8 bonds beyond the defect's own atoms have formed or broken, so the changes include a rearrangement of the stack.", "r²SCAN": 0.33, "LAK": 0.34, "PBEsol": 0.29}, {"member": "TaN(001) with 4.8 more O per nm²: a vacancy of O (built at O263), 2.0 Å into the amorphous HfO₂ from the electrode's outer plane at interface 1: O243, 1.8 Å from the defect's centre, with bonds to two Hf and two Ta", "note": "With the defect, N114 lies 2.1 Å from its own site in the clean stack; 6 bonds beyond the defect's own atoms have formed or broken, so the changes include a rearrangement of the stack. ", "r²SCAN": 0.09, "LAK": 0.08, "PBEsol": 0.1}, {"member": "TaN(001) with 4.8 more O per nm²: a vacancy of O (built at O308), 2.0 Å into the amorphous HfO₂ from the electrode's outer plane at interface 2: O248, 2.6 Å from the defect's centre, with bonds to three Hf and one Ta", "note": "With the defect, N7 lies 2.7 Å from its own site in the clean stack; N7 has moved onto the site of O308; 4 bonds beyond the defect's own atoms have formed or broken, so the changes include a rearrangement of the stack.", "r²SCAN": 0.02, "LAK": 0.02, "PBEsol": 0.01}, {"member": "TiN(001) with 5.2 more O per nm²: a vacancy of O (built at O248), 2.1 Å into the amorphous HfO₂ from the electrode's outer plane at interface 2: O271, 0.8 Å from the defect's centre, with bonds to two Hf", "note": "With the defect, O271 lies 1.9 Å from its own site in the clean stack; O271 has moved onto the site of O248; 5 bonds beyond the defect's own atoms have formed or broken, so the changes include a rearrangement of the stack.", "r²SCAN": -0.69, "LAK": -0.62, "PBEsol": -0.76}, {"member": "TiN(001) with 5.2 more O per nm²: a vacancy of O (built at O287), 2.1 Å into the amorphous HfO₂ from the electrode's outer plane at interface 1: O294, 2.3 Å from the defect's centre, with bonds to two Hf and one Ti", "r²SCAN": 0.39, "LAK": 0.43, "PBEsol": 0.34}, {"member": "TiN(001): a vacancy of O (built at O150), 2.0 Å into the amorphous HfO₂ from the electrode's outer plane at interface 1: O153, 1.7 Å from the defect's centre, with bonds to three Hf", "r²SCAN": 0.65, "LAK": 0.58, "PBEsol": 0.7}, {"member": "TiN(001): a vacancy of O (built at O261), 2.2 Å into the amorphous HfO₂ from the electrode's outer plane at interface 2: O154, 2.5 Å from the defect's centre, with bonds to three Hf", "note": "With the defect, N18 lies 2.8 Å from its own site in the clean stack; N18 has moved onto the site of O261; 4 bonds beyond the defect's own atoms have formed or broken, so the changes include a rearrangement of the stack.", "r²SCAN": -0.02, "PBEsol": 0.0}, {"member": "Ti₃AlC(001): a vacancy of O (built at O237), 1.8 Å into the amorphous HfO₂ from the electrode's outer plane at interface 1: O208, 2.4 Å from the defect's centre, with bonds to three Hf", "r²SCAN": -0.09, "LAK": -0.1, "PBEsol": -0.06}, {"member": "Ti₃AlC(001): a vacancy of O (built at O237), 1.8 Å into the amorphous HfO₂ from the electrode's outer plane at interface 1: O218, 2.8 Å from the defect's centre, with bonds to two Hf and one Ti", "r²SCAN": -0.02, "LAK": -0.03, "PBEsol": 0.0}], "agreement": {"margin": 0.1, "all methods": {"on_each_member's_sign": {"agree": 5, "disagree": 0, "too_close_to_tell": 5}, "on_each_pair's_order": {"agree": 35, "disagree": 0, "too_close_to_tell": 10}}, "PBEsol against r²SCAN": {"on_each_member's_sign": {"agree": 5, "disagree": 0, "too_close_to_tell": 5}, "on_each_pair's_order": {"agree": 35, "disagree": 0, "too_close_to_tell": 10}, "mean_difference": -0.003, "mean_absolute_difference_as_percent_of_the_mean_size": 11.9, "mean_absolute_difference_in_changes_between_members_as_percent_of_their_mean_size": 10.4}, "LAK against r²SCAN": {"on_each_member's_sign": {"agree": 5, "disagree": 0, "too_close_to_tell": 4}, "on_each_pair's_order": {"agree": 32, "disagree": 0, "too_close_to_tell": 4}, "mean_difference": 0.00333, "mean_absolute_difference_as_percent_of_the_mean_size": 8.9, "mean_absolute_difference_in_changes_between_members_as_percent_of_their_mean_size": 9.2}}}, {"quantity": "the change that the defect makes in an atom's N 1s binding energy, in eV", "methods_and_checks": ["XPS binding energies by ΔSCF in VASP 6.6.1, with plane waves to 420 eV and PAW potentials, in the meta-GGA r²SCAN, the meta-GGA LAK and the GGA PBEsol, each self-consistent. A binding energy is the total energy with one core electron taken from one atom, less the ground state's, with the atoms held. The valence electrons relax about the hole. The hole is spherical and has no spin, and the other core electrons are frozen, so there are no multiplets, spin–orbit splittings, satellites or widths. The structures were relaxed beforehand in our DFT code's r²SCAN. The runs have the one k-point (¼, ¼, 0), 0.2 eV of Gaussian smearing and no spin. The electron goes to the Fermi level, so the cell stays neutral. The hole's periodic images are removed by this study's own model of a Gaussian charge between grounded plates, with the oxide's calculated optical permittivity. The metal's electrons screen the hole, partly on its own atom, whose gain is counted in the bands within about 1 eV of the Fermi level. Holes are made only in the metal and within about 5.5 Å of it, since in so small a cell a further one and its images can pull the oxide's conduction band down to the Fermi level. The defect has the lowest form that a search found near its site, from starts that were built by rule or proposed by learned potentials. It's named as it was built, and its bonds show what it became. Only a few of the added and near atoms have a hole. Most near ones were picked for a bond to an added atom or for the largest change of their potential in our DFT code, so they aren't typical. The Fermi level sets its charge. Its own images are removed by that model too, with the static permittivity and a charge that is fitted to the far atoms' levels. Each binding energy is calculated as a difference from the same line in a gas, and put on an absolute scale by the measured N 1s at 405.56 eV in NH₃ (as given in Huang, J. Chem. Theory Comput., 20, 7990, 2024). A shift uses no measured value. Against measurements, this study's HSE06 values (r²SCAN's at metals) were off on average by 0.32 eV (28.4%) in 55 shifts of atoms at interfaces or defects (with the right sign in 50 of the 51 of 0.3 eV or more), 0.33 eV (12.1%) in 16 shifts between layers (with the right sign in 16 of the 16 of 0.3 eV or more) and 0.42 eV (42% of a typical shift of 1 eV) in 38 lines counted from another element's or from a metal's Fermi level. Our marks are 25% with nine right signs in ten for each of the first two groups, and 0.5 eV for the third. By those, the first misses. Without GeO₂'s values, whose miss led us to change Ge's PAW file, the first group was 0.29 eV (26.6%) off, and the first misses. 49 more measured values have no calculated one. A measured peak's assignment to a bonding is itself often inferred, and some were measured on another shell, as Ga's and Ge's 3d. As a test of the frozen core, HSE06's shifts between gas molecules were set against all-electron ΔSCF in PySCF: N 1s was, on average over 5 shifts, 0.07 eV (2%) off. Each value is one atom's, in one small model, and atoms of one bonding differ by a few tenths of an eV in a glass. The core is frozen but for the hole."], "members": [{"member": "TaN(001) with 4.8 more O per nm²: a vacancy of O (built at O263), 2.0 Å into the amorphous HfO₂ from the electrode's outer plane at interface 1: N114, 1.2 Å from the defect's centre, with bonds to two Ta and one Hf", "note": "With the defect, N114 lies 2.1 Å from its own site in the clean stack; 6 bonds beyond the defect's own atoms have formed or broken, so the changes include a rearrangement of the stack. ", "r²SCAN": -1.2, "LAK": -1.2, "PBEsol": -1.24}, {"member": "TaN(001) with 4.8 more O per nm²: a vacancy of O (built at O308), 2.0 Å into the amorphous HfO₂ from the electrode's outer plane at interface 2: N7, 0.1 Å from the defect's centre, with bonds to two Hf and one Ta", "note": "With the defect, N7 lies 2.7 Å from its own site in the clean stack; N7 has moved onto the site of O308; 4 bonds beyond the defect's own atoms have formed or broken, so the changes include a rearrangement of the stack.", "r²SCAN": -1.4, "LAK": -1.41, "PBEsol": -1.45}, {"member": "TiN(001): a vacancy of O (built at O261), 2.2 Å into the amorphous HfO₂ from the electrode's outer plane at interface 2: N18, 0.1 Å from the defect's centre, with bonds to three Hf and one Ti", "note": "With the defect, N18 lies 2.8 Å from its own site in the clean stack; N18 has moved onto the site of O261; 4 bonds beyond the defect's own atoms have formed or broken, so the changes include a rearrangement of the stack.", "r²SCAN": -0.18, "LAK": -0.17, "PBEsol": -0.26}], "agreement": {"margin": 0.1, "all methods": {"on_each_member's_sign": {"agree": 3, "disagree": 0}, "on_each_pair's_order": {"agree": 3, "disagree": 0}}, "LAK against r²SCAN": {"on_each_member's_sign": {"agree": 3, "disagree": 0}, "on_each_pair's_order": {"agree": 3, "disagree": 0}, "mean_difference": 0.0, "mean_absolute_difference_as_percent_of_the_mean_size": 0.7, "mean_absolute_difference_in_changes_between_members_as_percent_of_their_mean_size": 1.6}, "PBEsol against r²SCAN": {"on_each_member's_sign": {"agree": 3, "disagree": 0}, "on_each_pair's_order": {"agree": 3, "disagree": 0}, "mean_difference": -0.0567, "mean_absolute_difference_as_percent_of_the_mean_size": 6.1, "mean_absolute_difference_in_changes_between_members_as_percent_of_their_mean_size": 3.3}}}, {"quantity": "the change that the defect makes in an atom's Ta 4f binding energy, in eV", "methods_and_checks": ["XPS binding energies by ΔSCF in VASP 6.6.1, with plane waves to 420 eV and PAW potentials, in the meta-GGA r²SCAN, the meta-GGA LAK and the GGA PBEsol, each self-consistent. A binding energy is the total energy with one core electron taken from one atom, less the ground state's, with the atoms held. The valence electrons relax about the hole. The hole is spherical and has no spin, and the other core electrons are frozen, so there are no multiplets, spin–orbit splittings, satellites or widths. The structures were relaxed beforehand in our DFT code's r²SCAN. The runs have the one k-point (¼, ¼, 0), 0.2 eV of Gaussian smearing and no spin. The electron goes to the Fermi level, so the cell stays neutral. The hole's periodic images are removed by this study's own model of a Gaussian charge between grounded plates, with the oxide's calculated optical permittivity. The metal's electrons screen the hole, partly on its own atom, whose gain is counted in the bands within about 1 eV of the Fermi level. Holes are made only in the metal and within about 5.5 Å of it, since in so small a cell a further one and its images can pull the oxide's conduction band down to the Fermi level. The defect has the lowest form that a search found near its site, from starts that were built by rule or proposed by learned potentials. It's named as it was built, and its bonds show what it became. Only a few of the added and near atoms have a hole. Most near ones were picked for a bond to an added atom or for the largest change of their potential in our DFT code, so they aren't typical. The Fermi level sets its charge. Its own images are removed by that model too, with the static permittivity and a charge that is fitted to the far atoms' levels. Each binding energy is calculated as a difference from the same line in a gas. A shift uses no measured value. Against measurements, this study's HSE06 values (r²SCAN's at metals) were off on average by 0.32 eV (28.4%) in 55 shifts of atoms at interfaces or defects (with the right sign in 50 of the 51 of 0.3 eV or more), 0.33 eV (12.1%) in 16 shifts between layers (with the right sign in 16 of the 16 of 0.3 eV or more) and 0.42 eV (42% of a typical shift of 1 eV) in 38 lines counted from another element's or from a metal's Fermi level. Our marks are 25% with nine right signs in ten for each of the first two groups, and 0.5 eV for the third. By those, the first misses. Without GeO₂'s values, whose miss led us to change Ge's PAW file, the first group was 0.29 eV (26.6%) off, and the first misses. 49 more measured values have no calculated one. A measured peak's assignment to a bonding is itself often inferred, and some were measured on another shell, as Ga's and Ge's 3d. As a test of the frozen core, HSE06's shifts between gas molecules were set against all-electron ΔSCF in PySCF: Ta 4f was, in one shift, 0.02 eV (1%) too small. Each value is one atom's, in one small model, and atoms of one bonding differ by a few tenths of an eV in a glass. The core is frozen but for the hole."], "members": [{"member": "TaN(001) with 4.8 more O per nm²: a vacancy of O (built at O263), 2.0 Å into the amorphous HfO₂ from the electrode's outer plane at interface 1: Ta126, 2.0 Å from the defect's centre, with bonds to five N and one O", "note": "With the defect, N114 lies 2.1 Å from its own site in the clean stack; 6 bonds beyond the defect's own atoms have formed or broken, so the changes include a rearrangement of the stack. ", "r²SCAN": 0.04, "LAK": 0.07, "PBEsol": 0.0}, {"member": "TaN(001) with 4.8 more O per nm²: a vacancy of O (built at O308), 2.0 Å into the amorphous HfO₂ from the electrode's outer plane at interface 2: Ta12, 1.9 Å from the defect's centre, with bonds to five N", "note": "With the defect, N7 lies 2.7 Å from its own site in the clean stack; N7 has moved onto the site of O308; 4 bonds beyond the defect's own atoms have formed or broken, so the changes include a rearrangement of the stack.", "r²SCAN": 0.16, "LAK": 0.2, "PBEsol": 0.09}], "agreement": {"margin": 0.1, "all methods": {"on_each_member's_sign": {"agree": 0, "disagree": 0, "too_close_to_tell": 2}, "on_each_pair's_order": {"agree": 0, "disagree": 0, "too_close_to_tell": 1}}, "LAK against r²SCAN": {"on_each_member's_sign": {"agree": 1, "disagree": 0, "too_close_to_tell": 1}, "on_each_pair's_order": {"agree": 1, "disagree": 0}, "mean_difference": 0.035, "mean_absolute_difference_as_percent_of_the_mean_size": null, "mean_absolute_difference_in_changes_between_members_as_percent_of_their_mean_size": 8.3}, "PBEsol against r²SCAN": {"on_each_member's_sign": {"agree": 0, "disagree": 0, "too_close_to_tell": 2}, "on_each_pair's_order": {"agree": 0, "disagree": 0, "too_close_to_tell": 1}, "mean_difference": -0.055, "mean_absolute_difference_as_percent_of_the_mean_size": null, "mean_absolute_difference_in_changes_between_members_as_percent_of_their_mean_size": 25.0}}}, {"quantity": "the change that the defect makes in an atom's Ti 2p binding energy, in eV", "methods_and_checks": ["XPS binding energies by ΔSCF in VASP 6.6.1, with plane waves to 420 eV and PAW potentials, in the meta-GGA r²SCAN, the meta-GGA LAK and the GGA PBEsol, each self-consistent. A binding energy is the total energy with one core electron taken from one atom, less the ground state's, with the atoms held. The valence electrons relax about the hole. The hole is spherical and has no spin, and the other core electrons are frozen, so there are no multiplets, spin–orbit splittings, satellites or widths. The structures were relaxed beforehand in our DFT code's r²SCAN. The runs have the one k-point (¼, ¼, 0), 0.2 eV of Gaussian smearing and no spin. The electron goes to the Fermi level, so the cell stays neutral. The hole's periodic images are removed by this study's own model of a Gaussian charge between grounded plates, with the oxide's calculated optical permittivity. The metal's electrons screen the hole, partly on its own atom, whose gain is counted in the bands within about 1 eV of the Fermi level. Holes are made only in the metal and within about 5.5 Å of it, since in so small a cell a further one and its images can pull the oxide's conduction band down to the Fermi level. The defect has the lowest form that a search found near its site, from starts that were built by rule or proposed by learned potentials. It's named as it was built, and its bonds show what it became. Only a few of the added and near atoms have a hole. Most near ones were picked for a bond to an added atom or for the largest change of their potential in our DFT code, so they aren't typical. The Fermi level sets its charge. Its own images are removed by that model too, with the static permittivity and a charge that is fitted to the far atoms' levels. Each binding energy is calculated as a difference from the same line in a gas, and put on an absolute scale by the measured Ti 2p₃/₂ at 465.4 eV in TiCl₄ (as given in Kahk, Faraday Discuss., 236, 364, 2022). A shift uses no measured value. Against measurements, this study's HSE06 values (r²SCAN's at metals) were off on average by 0.32 eV (28.4%) in 55 shifts of atoms at interfaces or defects (with the right sign in 50 of the 51 of 0.3 eV or more), 0.33 eV (12.1%) in 16 shifts between layers (with the right sign in 16 of the 16 of 0.3 eV or more) and 0.42 eV (42% of a typical shift of 1 eV) in 38 lines counted from another element's or from a metal's Fermi level. Our marks are 25% with nine right signs in ten for each of the first two groups, and 0.5 eV for the third. By those, the first misses. Without GeO₂'s values, whose miss led us to change Ge's PAW file, the first group was 0.29 eV (26.6%) off, and the first misses. 49 more measured values have no calculated one. A measured peak's assignment to a bonding is itself often inferred, and some were measured on another shell, as Ga's and Ge's 3d. As a test of the frozen core, HSE06's shifts between gas molecules were set against all-electron ΔSCF in PySCF: Ti 2p was, in one shift, 0.29 eV (7%) too large. Each value is one atom's, in one small model, and atoms of one bonding differ by a few tenths of an eV in a glass. The core is frozen but for the hole."], "members": [{"member": "TiN(001) with 5.2 more O per nm²: a vacancy of O (built at O248), 2.1 Å into the amorphous HfO₂ from the electrode's outer plane at interface 2: Ti6, 2.3 Å from the defect's centre, with bonds to five N", "note": "With the defect, O271 lies 1.9 Å from its own site in the clean stack; O271 has moved onto the site of O248; 5 bonds beyond the defect's own atoms have formed or broken, so the changes include a rearrangement of the stack.", "r²SCAN": -0.67, "LAK": -0.69, "PBEsol": -0.61}, {"member": "TiN(001) with 5.2 more O per nm²: a vacancy of O (built at O287), 2.1 Å into the amorphous HfO₂ from the electrode's outer plane at interface 1: Ti129, 2.4 Å from the defect's centre, with bonds to five N", "r²SCAN": -0.56, "LAK": -0.57, "PBEsol": -0.51}, {"member": "TiN(001): a vacancy of O (built at O150), 2.0 Å into the amorphous HfO₂ from the electrode's outer plane at interface 1: Ti117, 2.1 Å from the defect's centre, with bonds to five N", "r²SCAN": -0.49, "LAK": -0.46, "PBEsol": -0.49}, {"member": "TiN(001): a vacancy of O (built at O261), 2.2 Å into the amorphous HfO₂ from the electrode's outer plane at interface 2: Ti12, 2.2 Å from the defect's centre, with bonds to five N", "note": "With the defect, N18 lies 2.8 Å from its own site in the clean stack; N18 has moved onto the site of O261; 4 bonds beyond the defect's own atoms have formed or broken, so the changes include a rearrangement of the stack.", "r²SCAN": -0.12, "LAK": -0.09, "PBEsol": -0.16}], "agreement": {"margin": 0.1, "all methods": {"on_each_member's_sign": {"agree": 3, "disagree": 0, "too_close_to_tell": 1}, "on_each_pair's_order": {"agree": 4, "disagree": 0, "too_close_to_tell": 2}}, "LAK against r²SCAN": {"on_each_member's_sign": {"agree": 3, "disagree": 0, "too_close_to_tell": 1}, "on_each_pair's_order": {"agree": 5, "disagree": 0, "too_close_to_tell": 1}, "mean_difference": 0.0075, "mean_absolute_difference_as_percent_of_the_mean_size": 4.9, "mean_absolute_difference_in_changes_between_members_as_percent_of_their_mean_size": 11.0}, "PBEsol against r²SCAN": {"on_each_member's_sign": {"agree": 4, "disagree": 0}, "on_each_pair's_order": {"agree": 4, "disagree": 0, "too_close_to_tell": 2}, "mean_difference": 0.0175, "mean_absolute_difference_as_percent_of_the_mean_size": 8.2, "mean_absolute_difference_in_changes_between_members_as_percent_of_their_mean_size": 20.3}}}]}